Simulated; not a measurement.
{"material": "amorphous SiO₂/largely crystalline HfO₂ with an oxide layer of 75% Ba and 25% Pb", "family": "dipole layers between amorphous silica and largely crystalline hafnia", "design": {"dopant": "Pb", "codopant": "Ba", "share": 75}, "added_cations_1e14_per_cm2": {"Ba": 5.44, "Pb": 1.81}, "method": "Learned potentials made this structure. NEP89 quenched the two films, and PET-MAD relaxed them, and then, with every mass set to 25 u, melted the middle of the stack at 5000 K, held it at 3200 K for 4.5 ps, cooled it to 1400 K in 9 ps and then to 100 K, and relaxed it. r²SCAN at 500 eV (PAW, Γ point, dipole correction) then relaxed it for up to 12 steps, towards 0.12 eV/Å. Atoms tagged 0 stayed where the potentials put them, and those tagged 2 moved as one body. The undoped stacks' and crystalline oxides' values were calculated beforehand in the DFT code, with the same PAW files. A threshold shift is the vacuum step of a blank, which is the same stack with a layer of HfO₂, less this stack's.", "check_against_measurements": "This method missed its check: for six elements, differences between mean shifts were 0.32 V off, where 0.25 was allowed and predicting no change gives 0.44. That supports a large change's direction, and not its size. The other quantities are unchecked. No measured shift was compared for Ba. No measured shift was compared for Pb.", "limits": "There is no silicon channel, gate metal or fixed charge, and the layer was put at the interface by hand. The potentials have no explicit long-range electrostatics. PET-MAD's energies favour large dipoles more than r²SCAN's do, so it probably exaggerates differences between layers. The slab's free faces can set its gap. The melt's height is fixed by an assumed volume for each oxide, which the added thickness mostly repeats.", "note": "This is one small glass. Its step scatters from glass to glass by 0.6 to 1.2 V, depending on the layer, so only the mean of many is a prediction. A state's shares are as the DFT code divides it among the atoms, and another division would give other shares.", "zero_of_the_shifts": "The blank only adds HfO₂ to HfO₂, which should shift nothing, yet its vacuum step lies 0.26 ± 0.05 V from that of the stack with no layer, for an unknown cause. So the zero of these shifts is unsure by about that much, and those from the blank were mostly more negative than the measured ones.", "threshold_shift_of_all_cells_V": {"mean": -1.368, "standard_error": 0.085, "cells": 128, "mean_from_the_stack_with_no_layer": -1.103}, "r2SCAN": {"vacuum_step_hafnia_less_silica_eV": -0.434, "slab_gap_eV": 3.301, "highest_filled_state_shares": {"Si": 0.0, "O": 0.7, "Hf": 0.05, "Ba": 0.0, "Pb": 0.25}, "lowest_empty_state_shares": {"Si": 0.02, "O": 0.47, "Hf": 0.09, "Ba": 0.09, "Pb": 0.34}, "threshold_shift_V": -1.182, "largest_force_left_eV_per_angstrom": 0.081, "dopants": {"Ba": {"effective_coordination_number": 5.35, "oxygen_bond_angstrom": 2.649, "share_of_its_oxygens_on_Si": 0.59, "share_of_its_oxygens_on_Hf": 0.45}, "Pb": {"effective_coordination_number": 3.95, "oxygen_bond_angstrom": 2.304, "share_of_its_oxygens_on_Si": 0.0, "share_of_its_oxygens_on_Hf": 1.0}}, "Si_O_Si_bridges": 44, "oxygens_on_one_Si": 8, "O_O_bonds": 0}, "structure_from_the_learned_potentials": {"cell_angstrom": [10.5, 10.5, 29.0], "elements": "Si O Si O O O O O O Si O O O O Si Si O Si O Si O O O O Si O Si Si O O Si O O Si Si Si O O O Si O Si O O O Si Si Si Si O O O O O O O O O O O Si Si O O Si O O Si O O O O Hf O O O O O O O O O O O Hf Hf Hf O Hf O O O O O Hf Hf O O Hf O Hf O O O Hf O O O O Hf Hf O O Hf O O O O Hf Hf O O Hf Hf O O Hf O O Hf O O O Hf Hf O O O Hf O Hf O Hf O Ba O O O Ba Ba O Ba O Ba O Pb Pb O O Ba", "tags": "1110101011001010111000011000011000001001101011011110011011100010000111001111212221121112122211122121222212112221222121112112111221111221122122221111111111111111", "positions_angstrom": [[3.771, 8.766, 14.273], [10.337, 0.774, 9.988], [5.341, 9.492, 11.478], [9.895, 1.526, 5.936], [6.138, 2.749, 12.018], [2.95, 8.216, 5.213], [3.583, 2.129, 12.304], [3.954, 6.67, 8.638], [8.53, 1.735, 11.648], [8.986, 0.407, 10.836], [7.539, 0.433, 5.167], [5.524, 9.154, 5.138], [1.101, 7.165, 11.698], [8.316, 4.594, 7.579], [8.178, 8.58, 12.571], [4.426, 3.384, 8.461], [1.129, 1.775, 12.997], [7.23, 4.412, 8.74], [1.787, 2.29, 10.381], [0.412, 2.685, 6.478], [1.203, 8.597, 7.125], [1.874, 0.763, 8.103], [1.94, 2.366, 6.062], [7.236, 5.677, 9.771], [8.31, 5.794, 10.983], [10.326, 4.081, 5.914], [7.068, 9.426, 5.609], [8.041, 10.284, 8.208], [0.317, 2.795, 8.107], [5.217, 8.515, 10.157], [2.013, 2.665, 12.001], [9.375, 7.399, 7.159], [2.1, 6.208, 6.708], [9.219, 7.242, 5.541], [4.06, 9.236, 5.868], [2.875, 1.327, 6.913], [1.933, 4.218, 12.328], [3.12, 4.274, 8.133], [8.546, 5.795, 5.216], [7.591, 3.016, 11.343], [6.735, 9.288, 12.273], [1.636, 7.568, 5.935], [8.101, 7.176, 11.734], [5.764, 4.244, 8.108], [7.545, 3.148, 9.732], [4.843, 2.054, 11.306], [8.265, 1.59, 6.044], [4.017, 8.319, 8.947], [0.512, 6.737, 10.285], [4.526, 2.991, 10.026], [7.843, 10.346, 9.805], [0.289, 7.352, 5.008], [3.415, 0.221, 5.869], [9.803, 5.657, 10.435], [2.738, 8.821, 9.707], [9.588, 9.929, 7.872], [8.126, 4.445, 11.96], [5.17, 0.524, 10.935], [9.26, 9.677, 11.878], [7.849, 1.303, 7.623], [10.303, 8.498, 7.922], [2.657, 5.803, 8.182], [1.573, 5.929, 9.363], [7.112, 9.356, 7.241], [8.732, 4.411, 6.035], [4.313, 8.902, 7.419], [8.168, 8.371, 5.007], [0.943, 1.676, 9.133], [4.202, 9.723, 15.6], [10.433, 8.04, 9.469], [4.19, 2.051, 7.559], [7.878, 3.098, 5.542], [4.4, 9.885, 17.67], [2.529, 5.809, 18.245], [3.144, 8.698, 18.717], [5.936, 5.824, 18.212], [0.76, 4.238, 23.992], [7.724, 3.205, 20.1], [4.262, 4.238, 23.992], [0.761, 9.487, 23.992], [9.513, 1.828, 21.983], [4.234, 3.276, 20.218], [2.735, 0.708, 18.1], [7.761, 9.486, 23.992], [4.283, 4.639, 18.742], [7.62, 4.521, 18.422], [7.628, 9.971, 18.332], [4.263, 9.486, 23.992], [2.605, 2.034, 19.754], [6.012, 9.804, 22.172], [6.01, 1.83, 21.983], [9.513, 9.803, 22.172], [0.611, 2.754, 16.407], [8.67, 2.612, 17.89], [2.383, 7.062, 19.775], [2.511, 8.336, 23.563], [4.258, 7.046, 23.93], [4.127, 6.016, 20.298], [9.512, 3.087, 23.565], [7.63, 0.592, 20.217], [4.262, 5.671, 22.462], [7.764, 4.237, 23.993], [7.764, 7.045, 23.933], [4.263, 1.796, 23.939], [9.552, 6.812, 19.763], [2.511, 4.555, 22.174], [7.784, 5.89, 20.244], [2.175, 8.939, 14.183], [9.512, 4.551, 22.17], [6.012, 3.086, 23.566], [9.512, 8.335, 23.564], [2.845, 3.351, 18.029], [0.762, 7.045, 23.936], [4.263, 0.424, 22.467], [2.506, 7.082, 21.979], [5.847, 0.689, 18.225], [0.762, 1.796, 23.938], [0.813, 5.912, 20.397], [9.586, 1.327, 16.589], [1.087, 10.011, 18.574], [2.514, 1.834, 21.984], [0.643, 2.993, 19.432], [9.383, 2.05, 19.822], [2.512, 3.088, 23.567], [1.062, 0.563, 20.302], [8.167, 10.361, 16.528], [0.974, 4.374, 17.645], [6.013, 4.554, 22.174], [6.013, 7.079, 21.98], [5.927, 1.976, 19.865], [8.42, 8.204, 18.83], [0.635, 8.136, 19.123], [9.614, 5.327, 18.382], [7.763, 0.421, 22.465], [0.761, 5.673, 22.463], [5.872, 3.321, 18.251], [0.632, 10.325, 16.59], [7.762, 1.795, 23.934], [0.763, 0.424, 22.466], [8.7, 2.172, 15.02], [7.764, 5.67, 22.463], [9.515, 7.079, 21.981], [6.012, 8.336, 23.562], [2.513, 9.807, 22.175], [3.408, 6.171, 11.954], [0.727, 5.458, 16.028], [4.251, 0.735, 20.338], [8.536, 8.209, 14.062], [10.233, 4.03, 14.154], [1.588, 9.742, 11.708], [4.206, 9.308, 12.671], [6.608, 7.099, 15.746], [4.414, 7.301, 14.32], [2.434, 1.324, 15.326], [7.568, 4.693, 16.329], [6.72, 2.782, 15.738], [6.057, 7.52, 19.753], [9.66, 0.372, 18.62], [6.026, 8.763, 17.567], [0.215, 7.92, 15.528]]}, "structure_after_r2SCAN": {"cell_angstrom": [10.5, 10.5, 29.0], "elements": "Si O Si O O O O O O Si O O O O Si Si O Si O Si O O O O Si O Si Si O O Si O O Si Si Si O O O Si O Si O O O Si Si Si Si O O O O O O O O O O O Si Si O O Si O O Si O O O O Hf O O O O O O O O O O O Hf Hf Hf O Hf O O O O O Hf Hf O O Hf O Hf O O O Hf O O O O Hf Hf O O Hf O O O O Hf Hf O O Hf Hf O O Hf O O Hf O O O Hf Hf O O O Hf O Hf O Hf O Ba O O O Ba Ba O Ba O Ba O Pb Pb O O Ba", "tags": "1110101011001010111000011000011000001001101011011110011011100010000111001111212221121112122211122121222212112221222121112112111221111221122122221111111111111111", "positions_angstrom": [[3.949, 8.725, 14.062], [10.377, 0.802, 9.958], [5.426, 9.543, 11.366], [9.895, 1.526, 5.936], [6.18, 2.74, 12.009], [2.95, 8.216, 5.213], [3.651, 2.048, 12.245], [3.954, 6.67, 8.638], [8.605, 1.839, 11.576], [9.026, 0.483, 10.802], [7.539, 0.433, 5.167], [5.524, 9.154, 5.138], [0.942, 7.101, 11.697], [8.316, 4.594, 7.579], [8.245, 8.617, 12.412], [4.426, 3.384, 8.461], [1.176, 1.712, 12.83], [7.216, 4.431, 8.715], [1.891, 2.294, 10.283], [0.412, 2.685, 6.478], [1.203, 8.597, 7.125], [1.874, 0.763, 8.103], [1.94, 2.366, 6.062], [7.185, 5.728, 9.681], [8.28, 5.848, 10.86], [10.326, 4.081, 5.914], [7.068, 9.426, 5.609], [8.041, 10.284, 8.208], [0.317, 2.795, 8.107], [5.296, 8.55, 10.063], [2.096, 2.62, 11.895], [9.375, 7.399, 7.159], [2.1, 6.208, 6.708], [9.219, 7.242, 5.541], [4.06, 9.236, 5.868], [2.875, 1.327, 6.913], [2.042, 4.165, 12.225], [3.12, 4.274, 8.133], [8.546, 5.795, 5.216], [7.605, 3.072, 11.308], [6.799, 9.34, 12.198], [1.636, 7.568, 5.935], [8.124, 7.299, 11.458], [5.764, 4.244, 8.108], [7.537, 3.181, 9.703], [4.911, 2.045, 11.249], [8.265, 1.59, 6.044], [4.05, 8.306, 8.942], [0.461, 6.697, 10.248], [4.563, 3.02, 10.019], [7.87, 10.394, 9.8], [0.289, 7.352, 5.008], [3.415, 0.221, 5.869], [9.758, 5.595, 10.301], [2.775, 8.782, 9.728], [9.588, 9.929, 7.872], [8.045, 4.548, 11.894], [5.298, 0.564, 10.778], [9.316, 9.759, 11.829], [7.849, 1.303, 7.623], [10.303, 8.498, 7.922], [2.657, 5.803, 8.182], [1.564, 5.934, 9.344], [7.112, 9.356, 7.241], [8.732, 4.411, 6.035], [4.313, 8.902, 7.419], [8.168, 8.371, 5.007], [0.968, 1.688, 9.113], [4.228, 9.746, 15.326], [10.428, 8.034, 9.457], [4.19, 2.051, 7.559], [7.878, 3.098, 5.542], [4.636, 9.922, 17.413], [2.851, 5.721, 17.572], [3.304, 8.656, 18.277], [6.193, 5.693, 17.571], [1.019, 4.05, 23.308], [7.994, 3.067, 19.469], [4.52, 4.05, 23.308], [1.02, 9.299, 23.309], [9.772, 1.64, 21.299], [4.475, 3.092, 19.547], [2.906, 0.658, 17.516], [8.02, 9.298, 23.308], [4.54, 4.514, 18.092], [7.892, 4.366, 17.769], [7.891, 9.856, 17.666], [4.521, 9.298, 23.309], [2.79, 1.944, 19.124], [6.271, 9.616, 21.489], [6.269, 1.643, 21.299], [9.771, 9.615, 21.488], [0.761, 2.721, 15.889], [8.88, 2.425, 17.27], [2.631, 6.926, 19.124], [2.769, 8.148, 22.88], [4.517, 6.858, 23.246], [4.369, 5.847, 19.64], [9.771, 2.899, 22.881], [7.912, 0.444, 19.572], [4.521, 5.483, 21.778], [8.022, 4.049, 23.309], [8.023, 6.857, 23.249], [4.522, 1.609, 23.256], [9.799, 6.679, 19.096], [2.77, 4.368, 21.49], [8.049, 5.731, 19.564], [2.379, 8.456, 13.85], [9.771, 4.363, 21.486], [6.271, 2.898, 22.882], [9.771, 8.148, 22.88], [3.09, 3.24, 17.344], [1.02, 6.857, 23.253], [4.522, 0.236, 21.783], [2.765, 6.894, 21.295], [6.229, 0.694, 17.527], [1.021, 1.608, 23.255], [1.061, 5.753, 19.695], [9.844, 1.188, 15.926], [1.325, 9.87, 17.921], [2.772, 1.646, 21.301], [0.911, 2.882, 18.846], [9.644, 1.883, 19.173], [2.77, 2.9, 22.884], [1.275, 0.418, 19.652], [8.476, 10.164, 15.874], [1.232, 4.33, 17.06], [6.272, 4.366, 21.491], [6.271, 6.891, 21.297], [6.228, 1.877, 19.206], [8.632, 8.045, 18.154], [0.849, 7.947, 18.336], [9.853, 5.216, 17.692], [8.022, 0.233, 21.782], [1.02, 5.485, 21.779], [6.127, 3.221, 17.61], [0.934, 10.274, 15.955], [8.02, 1.607, 23.251], [1.022, 0.236, 21.782], [8.85, 2.015, 14.436], [8.023, 5.482, 21.78], [9.774, 6.891, 21.297], [6.27, 8.148, 22.879], [2.772, 9.62, 21.492], [3.319, 6.291, 12.044], [1.068, 5.378, 15.446], [4.571, 0.48, 19.53], [8.682, 8.085, 13.822], [10.26, 4.047, 13.752], [1.589, 9.702, 11.694], [4.276, 9.445, 12.526], [6.857, 6.964, 15.321], [4.773, 7.349, 14.013], [2.851, 1.574, 15.05], [7.842, 4.5, 15.697], [6.894, 2.577, 15.182], [6.325, 7.373, 19.097], [9.92, 0.226, 17.961], [6.194, 8.735, 17.054], [0.337, 7.786, 15.194]]}, "run_times": ["melt and quench of 2 cells with the learned potential PET-MAD, 64 runs (160 atoms): 2,989 to 5,808 s each on 4 vCPUs (AMD EPYC, Intel Xeon).", "r²SCAN relaxation, 128 runs (160 atoms): 133 to 1,210 s each on 16 vCPUs (AMD EPYC, Intel Xeon).", "HSE06 single point, 4 runs (160 atoms): 426 to 1,100 s each on 16 vCPUs (AMD EPYC, Intel Xeon)."]}